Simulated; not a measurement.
{"formula": "AuSn", "space_group": "P6_3/mmc", "property": "surface energy and work function", "of": {"face": "(1 0 -1 1)", "terminations": ["Au, with Sn at 1.30 Å beneath it as cut", "Sn, with Au at 0.26 Å beneath it as cut"]}, "method": {"name": "r²SCAN on a slab", "program": "dft", "known_error": "In our r²SCAN tests, work functions were 0.2 eV too low on average and up to 0.7 (37 faces of 16 crystals), and five elements' mean surface energies within 21% of measurement; compounds' are untested."}, "notes": ["The surface stress is rough: in our test on one face of a metal, it went from 0.8 to 1.9 N/m with the mesh and the thickness.", "The cut breaks 17.0 Au–Sn (2.88 Å) and 3.4 Au–Au (2.80 Å) bonds per nm², for the two new faces together.", "The slab's two sides differ, so its energy and stress are their means, and any pair of numbers is in the order of the terminations.", "The slab is bare and stoichiometric. A learned potential (PET-OMat) chose its cut and starting positions, from which r²SCAN relaxed it, with its middle held. A reconstruction may have been missed, and no other thickness was tried.", "The values leave out spin–orbit coupling."], "values": {"mean_surface_energy_J_per_m2": 0.67, "work_function_eV": [4.6, 4.39], "mean_tensile_surface_stress_averaged_over_directions_N_per_m": 0.5, "outer_atoms_move_out_from_slab_middle_A": [{"Au": -0.48}, {"Sn": -0.01}]}, "structure": {"cell": {"a": 4.355, "c": 5.602}, "sites": [["Au", "2a", 0, 0, 0], ["Sn", "2c", "1/3", "2/3", 0.25]], "relaxed_in": "r²SCAN", "starting_structure": "a measured one from the Crystallography Open Database", "slab": {"atoms": 20, "thickness_A": 15.6, "surface_cell": {"a": 4.36, "b": 7.1, "gamma": 72.1}}}, "ground_state": {"method": "r²SCAN", "program": "dft", "energy_above_hull_meV_per_atom": 0, "magnetic_order": "none"}, "notes_on_the_results": {"notes": ["Another cut of this face gives 0.65 J/m²."]}, "run_times": {"this_property": ["The learned potential PET-OMat, first guess at the structure, which DFT may not use (4 atoms): 8 s on 4 vCPUs (Intel Xeon).", "The learned potential PET-OMat, screening and relaxations of candidate slabs, 3 runs (at most 112 atoms): from 33 s (1 face) to 2.3 min (13 faces) on 16 vCPUs, summing to 3.5 min.", "r²SCAN relaxation in a fixed cell, 5 runs (cell with vacuum): from 25 s (12 atoms, 81 k-points, 5 steps) to 30 min (40 atoms, 30 k-points, 8 steps) on 16 vCPUs, summing to 39 min.", "r²SCAN single point, 6 runs: from 15 s (8 atoms, 1,248 k-points) to 2.5 min (40 atoms, 56 k-points, cell with vacuum) on 16 vCPUs (AMD EPYC), summing to 5.9 min.", "r²SCAN single point, 4 runs: from 12 s (4 atoms, 2,028 k-points) to 63 s (4 atoms, 2,184 k-points) on 4 vCPUs (AMD EPYC), summing to 2.7 min.", "Together these used 13 vCPU-hours.", "These runs were for 5 cuts of its faces together."]}}